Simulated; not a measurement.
{"material": "amorphous Al₂Hf₂O₇ on AlGaAs₂", "family": "amorphous insulators on silicon, germanium and other cubic channels", "design": {"channel": "AlGaAs2", "host": "Hf", "guest": "Al", "share": 0.5, "nitrogen": 0}, "what": "one periodic stack of amorphous Al₂Hf₂O₇ and AlGaAs₂(001), with two interfaces", "formula": "Al50Ga24Hf26As40O103", "method": "A stack is periodic, with two abrupt interfaces on AlGaAs₂(001), and has no native oxide, interlayer, hydrogen or fixed charge. Both of the channel's faces end in Al and Ga. The insulator has just enough extra anions to take the electrons of the faces' cut bonds. The channel is an unstrained, ordered cell of eight atoms, and not a random alloy. The insulator was melted and quenched between the faces by the learned potential PET-MAD, with every mass set to 25 u, under restraints that keep the channel whole, its back bonds free of anions, the anions apart and the film unpolarised. Then r²SCAN relaxed it for up to about eight steps at one k-point, with the channel's inner planes held, and lined up the two sides by the potentials at their atoms. The insulator's edges are medians over 6 cells of the glass alone, which PET-MAD quenched and r²SCAN relaxed. They are from PBE0 with 1/ε∞ of exact exchange, in one snapshot of PET-MAD's zero-point and 300 K vibrations. The channel's edges are HSE06's at r²SCAN's lattice, with the valence edge raised as spin–orbit coupling raises r²SCAN's. The code is our DFT code, but for the channel's lattice and spin–orbit shift and the glass's ε∞, which are VASP's.", "check_against_measurements": {"summary": "This method failed its check, against internal photoemission from one group on 12 channels and photoemission from seven groups on silicon. Between channels, a change in the insulator's conduction edge over the channel's valence edge was 0.68 eV off (root mean square), where 0.5 was allowed and predicting no change gives 0.70. A change of insulator was 0.69 eV off for electrons, against 0.64, and 0.87 for holes, against 0.92. Without silica, both were about twice as far off as predicting no change. Against internal photoemission, the conduction edges of insulators other than silica lay 0.5 eV too low on silicon, on average, and 0.5 eV too high on germanium. Barriers for holes were 0.7 eV too high on average, and Al₂O₃'s and HfO₂'s on silicon 0.9 to 2.3 eV too high. Nine of the alloy channels weren't compared, SiGe among them. The channel's gap, which the barrier for electrons subtracts, is unchecked, as are the density, the permittivity and the bonds.", "properties": {}}, "caveats": ["The potential feels no long-range field, and it sets where the ions near the interface end up, and so the interface's dipole. Melting eight pairs again in r²SCAN moved their mean barriers by up to 0.7 eV, and the standard errors leave that out.", "A stack has a gap if r²SCAN gives it over 0.3 eV at its one k-point. The others are averaged in, and the mean is unsound if they are the majority.", "By our own rule, a cell is partly crystallised if its cations' strongest Bragg peak is over half a perfect crystal's. Glassy ones have 0.15 to 0.4 of it, and some lie between.", "The hybrid's gaps of these glasses can miss those of real films by about 2 eV either way. Silica's is 9.9 eV against a measured 8.9 (Afanas'ev and Stesmans, 2000)."], "this_stack": {"electron_barrier_ev": 1.49, "hole_barrier_ev": 3.416, "r2scan_gap_at_one_k_point_ev": 1.932}, "mean_of_all_stacks": {"electron_barrier_ev": 1.579, "hole_barrier_ev": 3.327, "percent_with_a_gap": 100.0}, "partly_crystallised": false, "strongest_bragg_peak_of_the_cations": 0.191, "mean_atom_of_the_channel_faces": {"bonds_to_insulator_anions": 2.0, "bonds_to_insulator_cations": 0.062, "bonds_along_the_face": 0.0, "share_with_under_four_bonds": 0.062}, "largest_force_left_ev_angstrom": 0.072, "quench_ps": 13.8, "structure_from_learned_potential": {"lattice_angstrom": [[11.347, 0.0, 0.0], [0.0, 11.347, 0.0], [0.0, 0.0, 31.874]], "sites_fractional": [["Al", 0.9811, 0.9856, 0.4545], ["Ga", 0.2922, 0.2884, 0.4482], ["Al", 0.0458, 0.5443, 0.4602], ["Ga", 0.2524, 0.7518, 0.4309], ["Al", 0.4776, 0.9538, 0.4415], ["Ga", 0.7603, 0.2563, 0.4413], ["Al", 0.4875, 0.5154, 0.444], ["Ga", 0.773, 0.7845, 0.4467], ["As", 0.1297, 0.3854, 0.4069], ["As", 0.3851, 0.1272, 0.405], ["As", 0.114, 0.888, 0.4007], ["As", 0.375, 0.6201, 0.3916], ["As", 0.6257, 0.3839, 0.4035], ["As", 0.8755, 0.1164, 0.4012], ["As", 0.63, 0.8706, 0.3976], ["As", 0.8865, 0.6266, 0.4088], ["Al", 0.0058, 0.2526, 0.3593], ["Ga", 0.2501, 0.007, 0.358], ["Al", 0.9983, 0.7505, 0.3579], ["Ga", 0.2435, 0.4933, 0.3544], ["Al", 0.5039, 0.2509, 0.3575], ["Ga", 0.7489, 0.0026, 0.3546], ["Al", 0.5036, 0.7488, 0.3536], ["Ga", 0.7589, 0.5066, 0.3591], ["As", 0.1246, 0.125, 0.3115], ["As", 0.3754, 0.375, 0.3115], ["As", 0.1246, 0.625, 0.3115], ["As", 0.3754, 0.875, 0.3115], ["As", 0.6246, 0.125, 0.3115], ["As", 0.8754, 0.375, 0.3115], ["As", 0.6246, 0.625, 0.3115], ["As", 0.8754, 0.875, 0.3115], ["Al", 0.0, 0.0, 0.267], ["Ga", 0.25, 0.25, 0.267], ["Al", 0.0, 0.5, 0.267], ["Ga", 0.25, 0.75, 0.267], ["Al", 0.5, 0.0, 0.267], ["Ga", 0.75, 0.25, 0.267], ["Al", 0.5, 0.5, 0.267], ["Ga", 0.75, 0.75, 0.267], ["As", 0.1246, 0.375, 0.2225], ["As", 0.3754, 0.125, 0.2225], ["As", 0.1246, 0.875, 0.2225], ["As", 0.3754, 0.625, 0.2225], ["As", 0.6246, 0.375, 0.2225], ["As", 0.8754, 0.125, 0.2225], ["As", 0.6246, 0.875, 0.2225], ["As", 0.8754, 0.625, 0.2225], ["Al", 0.0, 0.25, 0.178], ["Ga", 0.25, 0.0, 0.178], ["Al", 0.0, 0.75, 0.178], ["Ga", 0.25, 0.5, 0.178], ["Al", 0.5, 0.25, 0.178], ["Ga", 0.75, 0.0, 0.178], ["Al", 0.5, 0.75, 0.178], ["Ga", 0.75, 0.5, 0.178], ["As", 0.1246, 0.125, 0.1335], ["As", 0.3754, 0.375, 0.1335], ["As", 0.1246, 0.625, 0.1335], ["As", 0.3754, 0.875, 0.1335], ["As", 0.6246, 0.125, 0.1335], ["As", 0.8754, 0.375, 0.1335], ["As", 0.6246, 0.625, 0.1335], ["As", 0.8754, 0.875, 0.1335], ["Al", 0.9958, 0.0043, 0.0892], ["Ga", 0.2394, 0.2601, 0.0898], ["Al", 0.9928, 0.5081, 0.0876], ["Ga", 0.2441, 0.7557, 0.0874], ["Al", 0.4981, 0.0027, 0.0881], ["Ga", 0.7431, 0.2554, 0.0883], ["Al", 0.4944, 0.5029, 0.0879], ["Ga", 0.7455, 0.7587, 0.0887], ["As", 0.1145, 0.3825, 0.0418], ["As", 0.3632, 0.1335, 0.0473], ["As", 0.1107, 0.8773, 0.0429], ["As", 0.3708, 0.6338, 0.0428], ["As", 0.6095, 0.3692, 0.0421], ["As", 0.8746, 0.1352, 0.0461], ["As", 0.6319, 0.8917, 0.0428], ["As", 0.8722, 0.6407, 0.0433], ["Al", 0.9976, 0.2447, 0.9974], ["Ga", 0.2134, 0.0326, 0.0065], ["Al", 0.969, 0.7851, 0.9911], ["Ga", 0.2583, 0.491, 0.9998], ["Al", 0.4562, 0.261, 0.9961], ["Ga", 0.778, 0.0076, 0.9949], ["Al", 0.52, 0.7482, 0.0028], ["Ga", 0.7221, 0.5267, 0.0087], ["O", 0.7454, 0.1155, 0.9505], ["O", 0.4108, 0.4061, 0.473], ["O", 0.7653, 0.3132, 0.6121], ["Al", 0.8786, 0.4298, 0.9279], ["O", 0.2707, 0.02, 0.9503], ["O", 0.8789, 0.156, 0.5603], ["Hf", 0.7106, 0.2269, 0.5539], ["Hf", 0.5487, 0.2134, 0.9002], ["Al", 0.9209, 0.3217, 0.6155], ["Al", 0.9557, 0.9477, 0.8629], ["Al", 0.5195, 0.0507, 0.5317], ["O", 0.1768, 0.6369, 0.4657], ["O", 0.1069, 0.529, 0.701], ["O", 0.5851, 0.0479, 0.6484], ["O", 0.3633, 0.1698, 0.7856], ["Hf", 0.8689, 0.8228, 0.7241], ["O", 0.3579, 0.8626, 0.4572], ["O", 0.7325, 0.9257, 0.7449], ["O", 0.1807, 0.2838, 0.824], ["Al", 0.1537, 0.6975, 0.5181], ["O", 0.2069, 0.0458, 0.7103], ["O", 0.9759, 0.1917, 0.6368], ["O", 0.8469, 0.992, 0.6336], ["O", 0.6944, 0.6485, 0.8844], ["Al", 0.6664, 0.0058, 0.8509], ["O", 0.981, 0.7892, 0.7685], ["Al", 0.6935, 0.4098, 0.6502], ["O", 0.4154, 0.687, 0.635], ["Hf", 0.1122, 0.9502, 0.7649], ["Hf", 0.8677, 0.7615, 0.5376], ["O", 0.9743, 0.6218, 0.5883], ["O", 0.4167, 0.2653, 0.8655], ["Al", 0.746, 0.6949, 0.6353], ["O", 0.1882, 0.6291, 0.7856], ["O", 0.1419, 0.7448, 0.6474], ["O", 0.4344, 0.7805, 0.5366], ["Hf", 0.2149, 0.8879, 0.6721], ["O", 0.3111, 0.451, 0.6651], ["O", 0.9731, 0.4383, 0.6473], ["O", 0.9568, 0.8958, 0.56], ["O", 0.3604, 0.23, 0.5811], ["O", 0.925, 0.2971, 0.9523], ["Hf", 0.2708, 0.2153, 0.7301], ["O", 0.0092, 0.4276, 0.4958], ["O", 0.2143, 0.516, 0.943], ["Al", 0.3262, 0.6665, 0.8733], ["O", 0.2339, 0.6246, 0.5559], ["Al", 0.8105, 0.3199, 0.743], ["O", 0.7601, 0.4277, 0.7003], ["O", 0.5539, 0.3539, 0.6479], ["O", 0.976, 0.9726, 0.7195], ["Al", 0.6604, 0.0659, 0.7505], ["O", 0.5903, 0.0359, 0.8018], ["O", 0.5668, 0.6209, 0.5561], ["Al", 0.6811, 0.5235, 0.5654], ["O", 0.0518, 0.7018, 0.9588], ["O", 0.6463, 0.0497, 0.5659], ["Hf", 0.416, 0.9494, 0.9245], ["O", 0.8157, 0.3607, 0.8822], ["O", 0.5132, 0.0526, 0.7306], ["Hf", 0.0403, 0.6889, 0.8217], ["Hf", 0.327, 0.7579, 0.774], ["Al", 0.5671, 0.7195, 0.5126], ["O", 0.0972, 0.1366, 0.9785], ["O", 0.0022, 0.1719, 0.8799], ["O", 0.9969, 0.0164, 0.8136], ["O", 0.1033, 0.0041, 0.6419], ["O", 0.5439, 0.6309, 0.4701], ["O", 0.3796, 0.1879, 0.6797], ["Hf", 0.3942, 0.3317, 0.635], ["O", 0.152, 0.2725, 0.6877], ["O", 0.544, 0.9633, 0.4894], ["O", 0.3488, 0.648, 0.7213], ["Al", 0.2102, 0.9133, 0.8628], ["O", 0.1901, 0.8253, 0.7297], ["O", 0.8064, 0.5646, 0.5383], ["Al", 0.3065, 0.197, 0.837], ["O", 0.7548, 0.4877, 0.9528], ["Hf", 0.1497, 0.1253, 0.9173], ["Hf", 0.5988, 0.5612, 0.9234], ["Hf", 0.4944, 0.7227, 0.6888], ["O", 0.7583, 0.7811, 0.5893], ["O", 0.6477, 0.7979, 0.6592], ["Al", 0.7099, 0.5481, 0.7343], ["Al", 0.0953, 0.6042, 0.9215], ["Hf", 0.9877, 0.2442, 0.5189], ["O", 0.8607, 0.6261, 0.8225], ["O", 0.4742, 0.8369, 0.9621], ["O", 0.9272, 0.7976, 0.8598], ["Al", 0.9547, 0.5163, 0.5436], ["O", 0.6868, 0.1763, 0.8643], ["O", 0.4822, 0.1614, 0.9544], ["Hf", 0.023, 0.6219, 0.6466], ["O", 0.2698, 0.4011, 0.75], ["Al", 0.4437, 0.0347, 0.7797], ["Hf", 0.0377, 0.1255, 0.6903], ["Hf", 0.2066, 0.4632, 0.8067], ["Hf", 0.8644, 0.4512, 0.8293], ["O", 0.2613, 0.0666, 0.863], ["Al", 0.2636, 0.5217, 0.7099], ["O", 0.5459, 0.2004, 0.5212], ["O", 0.8959, 0.8692, 0.4747], ["O", 0.9767, 0.5202, 0.9028], ["O", 0.4037, 0.4516, 0.5804], ["O", 0.3911, 0.6959, 0.825], ["O", 0.3248, 0.8357, 0.8884], ["Hf", 0.3936, 0.6329, 0.5784], ["O", 0.817, 0.0098, 0.8734], ["O", 0.5402, 0.0179, 0.8864], ["O", 0.6908, 0.8418, 0.8277], ["O", 0.3892, 0.9099, 0.672], ["O", 0.1886, 0.8441, 0.5167], ["O", 0.002, 0.6495, 0.5111], ["O", 0.7575, 0.4512, 0.7764], ["O", 0.9675, 0.373, 0.5671], ["Hf", 0.6915, 0.9464, 0.618], ["O", 0.7109, 0.5469, 0.6215], ["O", 0.9489, 0.2883, 0.7176], ["O", 0.1096, 0.1471, 0.7614], ["O", 0.8, 0.2602, 0.4978], ["Al", 0.0451, 0.387, 0.6923], ["O", 0.8956, 0.2924, 0.7991], ["O", 0.7129, 0.7714, 0.5027], ["Hf", 0.8301, 0.1789, 0.9027], ["O", 0.7463, 0.7005, 0.7501], ["O", 0.6211, 0.3858, 0.55], ["O", 0.2289, 0.2757, 0.9116], ["O", 0.7303, 0.1927, 0.7416], ["O", 0.327, 0.9385, 0.785], ["O", 0.873, 0.8924, 0.975], ["O", 0.0351, 0.4899, 0.8171], ["Hf", 0.985, 0.0369, 0.5941], ["Al", 0.4619, 0.0489, 0.6788], ["O", 0.54, 0.3891, 0.9161], ["Al", 0.2636, 0.148, 0.5477], ["O", 0.508, 0.7959, 0.7522], ["O", 0.3718, 0.3811, 0.978], ["O", 0.1537, 0.8421, 0.8178], ["O", 0.6034, 0.6304, 0.9822], ["O", 0.0859, 0.9576, 0.8932], ["Al", 0.7843, 0.7338, 0.8524], ["Al", 0.3343, 0.8813, 0.5132], ["O", 0.3006, 0.49, 0.857], ["O", 0.1116, 0.1451, 0.5583], ["O", 0.8754, 0.7055, 0.6711], ["O", 0.2852, 0.2496, 0.5057], ["Al", 0.6501, 0.8124, 0.7739], ["O", 0.1592, 0.6673, 0.8744], ["O", 0.5891, 0.5864, 0.7036], ["Hf", 0.0267, 0.1928, 0.8151], ["Hf", 0.4388, 0.3402, 0.5327], ["Hf", 0.3445, 0.4112, 0.9123], ["O", 0.427, 0.5971, 0.9104], ["O", 0.0203, 0.1153, 0.4796], ["O", 0.3603, 0.0236, 0.5381]]}, "structure_after_r2scan": {"lattice_angstrom": [[11.347, 0.0, 0.0], [0.0, 11.347, 0.0], [0.0, 0.0, 31.874]], "sites_fractional": [["Al", 0.9833, 0.9809, 0.4533], ["Ga", 0.2955, 0.2831, 0.4486], ["Al", 0.0503, 0.5375, 0.4597], ["Ga", 0.2559, 0.748, 0.4316], ["Al", 0.4803, 0.9516, 0.4412], ["Ga", 0.763, 0.2517, 0.4413], ["Al", 0.4907, 0.5083, 0.4438], ["Ga", 0.7745, 0.7811, 0.4459], ["As", 0.134, 0.3817, 0.4071], ["As", 0.3858, 0.1245, 0.405], ["As", 0.1179, 0.8834, 0.4012], ["As", 0.3781, 0.6175, 0.3922], ["As", 0.6295, 0.3804, 0.4035], ["As", 0.8768, 0.1135, 0.4008], ["As", 0.6321, 0.8686, 0.3974], ["As", 0.8885, 0.6241, 0.4091], ["Al", 0.0065, 0.2525, 0.3592], ["Ga", 0.2504, 0.0056, 0.3578], ["Al", 0.9988, 0.7495, 0.3579], ["Ga", 0.2447, 0.4937, 0.3543], ["Al", 0.5041, 0.2497, 0.3574], ["Ga", 0.7485, 0.0017, 0.3541], ["Al", 0.5038, 0.7483, 0.3536], ["Ga", 0.7603, 0.5068, 0.3588], ["As", 0.1246, 0.125, 0.3115], ["As", 0.3754, 0.375, 0.3115], ["As", 0.1246, 0.625, 0.3115], ["As", 0.3754, 0.875, 0.3115], ["As", 0.6246, 0.125, 0.3115], ["As", 0.8754, 0.375, 0.3115], ["As", 0.6246, 0.625, 0.3115], ["As", 0.8754, 0.875, 0.3115], ["Al", 0.0, 0.0, 0.267], ["Ga", 0.25, 0.25, 0.267], ["Al", 0.0, 0.5, 0.267], ["Ga", 0.25, 0.75, 0.267], ["Al", 0.5, 0.0, 0.267], ["Ga", 0.75, 0.25, 0.267], ["Al", 0.5, 0.5, 0.267], ["Ga", 0.75, 0.75, 0.267], ["As", 0.1246, 0.375, 0.2225], ["As", 0.3754, 0.125, 0.2225], ["As", 0.1246, 0.875, 0.2225], ["As", 0.3754, 0.625, 0.2225], ["As", 0.6246, 0.375, 0.2225], ["As", 0.8754, 0.125, 0.2225], ["As", 0.6246, 0.875, 0.2225], ["As", 0.8754, 0.625, 0.2225], ["Al", 0.0, 0.25, 0.178], ["Ga", 0.25, 0.0, 0.178], ["Al", 0.0, 0.75, 0.178], ["Ga", 0.25, 0.5, 0.178], ["Al", 0.5, 0.25, 0.178], ["Ga", 0.75, 0.0, 0.178], ["Al", 0.5, 0.75, 0.178], ["Ga", 0.75, 0.5, 0.178], ["As", 0.1246, 0.125, 0.1335], ["As", 0.3754, 0.375, 0.1335], ["As", 0.1246, 0.625, 0.1335], ["As", 0.3754, 0.875, 0.1335], ["As", 0.6246, 0.125, 0.1335], ["As", 0.8754, 0.375, 0.1335], ["As", 0.6246, 0.625, 0.1335], ["As", 0.8754, 0.875, 0.1335], ["Al", 0.9976, 0.0014, 0.0888], ["Ga", 0.2416, 0.2571, 0.0899], ["Al", 0.9953, 0.5053, 0.0873], ["Ga", 0.2464, 0.7522, 0.0877], ["Al", 0.5003, 0.9997, 0.0882], ["Ga", 0.7453, 0.2526, 0.0886], ["Al", 0.496, 0.5, 0.0876], ["Ga", 0.7481, 0.7559, 0.0888], ["As", 0.1159, 0.3768, 0.0412], ["As", 0.3644, 0.1279, 0.0476], ["As", 0.1112, 0.8698, 0.0428], ["As", 0.3712, 0.6284, 0.042], ["As", 0.611, 0.3634, 0.0421], ["As", 0.8735, 0.1298, 0.0455], ["As", 0.6326, 0.886, 0.0423], ["As", 0.8748, 0.6377, 0.0428], ["Al", 0.001, 0.2353, 0.9975], ["Ga", 0.2163, 0.0238, 0.0073], ["Al", 0.9719, 0.7789, 0.9898], ["Ga", 0.262, 0.4825, 0.9991], ["Al", 0.4601, 0.2513, 0.9963], ["Ga", 0.7773, 0.9999, 0.9943], ["Al", 0.523, 0.7386, 0.0027], ["Ga", 0.7262, 0.5192, 0.0092], ["O", 0.7423, 0.1081, 0.9488], ["O", 0.4151, 0.3982, 0.473], ["O", 0.7737, 0.3011, 0.6123], ["Al", 0.8822, 0.4167, 0.9279], ["O", 0.2741, 0.0056, 0.9513], ["O", 0.8859, 0.1462, 0.56], ["Hf", 0.7179, 0.2179, 0.5539], ["Hf", 0.5581, 0.1982, 0.9018], ["Al", 0.9295, 0.3079, 0.6151], ["Al", 0.9608, 0.9322, 0.8631], ["Al", 0.527, 0.0429, 0.5314], ["O", 0.1805, 0.6305, 0.4654], ["O", 0.1128, 0.5116, 0.7026], ["O", 0.5921, 0.0318, 0.6489], ["O", 0.3696, 0.1545, 0.7866], ["Hf", 0.8764, 0.8086, 0.7245], ["O", 0.3622, 0.859, 0.4576], ["O", 0.7389, 0.9114, 0.7451], ["O", 0.1875, 0.2683, 0.8256], ["Al", 0.1599, 0.6885, 0.5182], ["O", 0.2127, 0.0308, 0.7093], ["O", 0.9867, 0.1786, 0.6361], ["O", 0.8527, 0.9825, 0.6325], ["O", 0.701, 0.6301, 0.8841], ["Al", 0.6717, 0.9924, 0.8513], ["O", 0.9876, 0.7722, 0.7687], ["Al", 0.7025, 0.3982, 0.6505], ["O", 0.4225, 0.6729, 0.6353], ["Hf", 0.1224, 0.9362, 0.7653], ["Hf", 0.8715, 0.7534, 0.5355], ["O", 0.9883, 0.6022, 0.5896], ["O", 0.4236, 0.248, 0.8674], ["Al", 0.7558, 0.6836, 0.6353], ["O", 0.1959, 0.6125, 0.7857], ["O", 0.1531, 0.7253, 0.648], ["O", 0.4422, 0.7734, 0.5374], ["Hf", 0.2214, 0.8713, 0.6717], ["O", 0.3175, 0.4336, 0.6665], ["O", 0.9809, 0.4219, 0.6481], ["O", 0.9626, 0.8841, 0.5596], ["O", 0.3675, 0.2204, 0.5808], ["O", 0.9289, 0.2836, 0.9517], ["Hf", 0.279, 0.1998, 0.7302], ["O", 0.0151, 0.421, 0.4957], ["O", 0.2183, 0.5041, 0.9421], ["Al", 0.3324, 0.652, 0.8739], ["O", 0.243, 0.614, 0.555], ["Al", 0.8173, 0.3045, 0.7441], ["O", 0.7685, 0.4132, 0.7008], ["O", 0.5627, 0.3422, 0.6478], ["O", 0.9827, 0.958, 0.7198], ["Al", 0.6652, 0.0508, 0.7508], ["O", 0.5954, 0.0173, 0.8018], ["O", 0.5747, 0.612, 0.5565], ["Al", 0.6891, 0.5144, 0.5657], ["O", 0.053, 0.6912, 0.9582], ["O", 0.6525, 0.0396, 0.5661], ["Hf", 0.4193, 0.9381, 0.9245], ["O", 0.8188, 0.3471, 0.8824], ["O", 0.5181, 0.0388, 0.7308], ["Hf", 0.0464, 0.6727, 0.8212], ["Hf", 0.333, 0.7421, 0.7741], ["Al", 0.5722, 0.7101, 0.513], ["O", 0.1002, 0.1264, 0.979], ["O", 0.0079, 0.1562, 0.8799], ["O", 0.0051, 0.0005, 0.8141], ["O", 0.1075, 0.9856, 0.6413], ["O", 0.5443, 0.6232, 0.4708], ["O", 0.3861, 0.1731, 0.679], ["Hf", 0.4031, 0.3203, 0.6348], ["O", 0.1573, 0.2563, 0.6895], ["O", 0.5512, 0.959, 0.4885], ["O", 0.3569, 0.6313, 0.7217], ["Al", 0.2136, 0.8958, 0.8643], ["O", 0.1954, 0.8096, 0.7293], ["O", 0.8148, 0.5572, 0.539], ["Al", 0.3136, 0.1807, 0.8384], ["O", 0.7603, 0.4749, 0.9539], ["Hf", 0.1543, 0.1112, 0.9182], ["Hf", 0.6048, 0.5471, 0.9241], ["Hf", 0.5029, 0.7071, 0.6891], ["O", 0.7672, 0.7694, 0.5892], ["O", 0.6556, 0.784, 0.6593], ["Al", 0.7177, 0.5331, 0.7347], ["Al", 0.0986, 0.5921, 0.9213], ["Hf", 0.9929, 0.2365, 0.5178], ["O", 0.867, 0.6107, 0.8222], ["O", 0.4812, 0.8278, 0.9616], ["O", 0.9335, 0.782, 0.8596], ["Al", 0.9631, 0.5064, 0.544], ["O", 0.6921, 0.1619, 0.8631], ["O", 0.484, 0.1489, 0.9552], ["Hf", 0.0313, 0.6049, 0.6476], ["O", 0.2768, 0.3844, 0.7509], ["Al", 0.4489, 0.0194, 0.7799], ["Hf", 0.0453, 0.1085, 0.6894], ["Hf", 0.2132, 0.447, 0.8075], ["Hf", 0.871, 0.4368, 0.83], ["O", 0.2676, 0.0492, 0.864], ["Al", 0.2697, 0.5052, 0.7111], ["O", 0.5536, 0.1924, 0.5214], ["O", 0.8979, 0.8648, 0.4742], ["O", 0.9801, 0.507, 0.9025], ["O", 0.4118, 0.4418, 0.5809], ["O", 0.3965, 0.6839, 0.8255], ["O", 0.3296, 0.8201, 0.8895], ["Hf", 0.4013, 0.6225, 0.5783], ["O", 0.8223, 0.995, 0.8734], ["O", 0.5464, 0.004, 0.8868], ["O", 0.6979, 0.8256, 0.8279], ["O", 0.395, 0.8955, 0.6722], ["O", 0.1965, 0.8346, 0.5178], ["O", 0.0078, 0.6422, 0.5117], ["O", 0.7656, 0.4366, 0.7766], ["O", 0.9754, 0.3618, 0.5671], ["Hf", 0.6986, 0.9337, 0.6174], ["O", 0.7199, 0.5355, 0.6217], ["O", 0.9541, 0.2704, 0.7182], ["O", 0.1218, 0.1306, 0.7628], ["O", 0.8067, 0.2544, 0.4979], ["Al", 0.05, 0.3702, 0.6934], ["O", 0.9051, 0.278, 0.7998], ["O", 0.7159, 0.7639, 0.5022], ["Hf", 0.835, 0.166, 0.9019], ["O", 0.7528, 0.6858, 0.7503], ["O", 0.6286, 0.3769, 0.5504], ["O", 0.2344, 0.2603, 0.912], ["O", 0.7354, 0.1781, 0.7435], ["O", 0.3302, 0.9246, 0.7828], ["O", 0.8767, 0.8883, 0.9739], ["O", 0.0417, 0.4757, 0.8171], ["Hf", 0.9932, 0.0257, 0.5928], ["Al", 0.468, 0.0343, 0.6788], ["O", 0.5464, 0.3749, 0.917], ["Al", 0.27, 0.139, 0.5474], ["O", 0.5152, 0.7814, 0.7521], ["O", 0.3754, 0.3713, 0.9781], ["O", 0.1622, 0.8266, 0.818], ["O", 0.6076, 0.621, 0.9823], ["O", 0.0897, 0.9417, 0.894], ["Al", 0.7907, 0.7174, 0.8526], ["Al", 0.3414, 0.8731, 0.5136], ["O", 0.3079, 0.4762, 0.8571], ["O", 0.1186, 0.1333, 0.5581], ["O", 0.8849, 0.6933, 0.6712], ["O", 0.2906, 0.2418, 0.506], ["Al", 0.6572, 0.7981, 0.774], ["O", 0.1647, 0.6535, 0.8744], ["O", 0.5975, 0.5711, 0.7036], ["Hf", 0.0348, 0.1767, 0.8157], ["Hf", 0.4455, 0.3314, 0.5325], ["Hf", 0.351, 0.3959, 0.9126], ["O", 0.4336, 0.5835, 0.9109], ["O", 0.0272, 0.1082, 0.479], ["O", 0.3682, 0.0151, 0.5383]]}, "definitions": "The barrier for holes is the channel's valence edge less the insulator's, and that for electrons is the insulator's conduction edge less the channel's. By our own rule, the glass's valence edge passes over one filled level for every 20 anions, which in oxides usually puts it 0.2 to 0.7 eV under the highest, and with nitrogen can put it further. Its conduction edge passes over up to as many empty levels that are spread over fewer than ten atoms.", "run_times": ["r²SCAN and HSE06 on the channel's crystal in our DFT code (8 atoms): 41 s on 16 vCPUs (AMD EPYC).", "melt, quench and vibrations of the glass with PET-MAD, 6 runs (110 atoms): 1,183 to 3,055 s each on 4 vCPUs (AMD EPYC, Intel Xeon).", "r²SCAN relaxation of the glass in our DFT code, 6 runs (110 atoms): 103 to 421 s each on 16 vCPUs (AMD EPYC, Intel Xeon).", "levels of the glass in our DFT code, once with HSE06 and twice with dielectric-dependent PBE0, 6 runs (110 atoms): 289 to 497 s each on 16 vCPUs (AMD EPYC).", "melt and quench of the insulator on the channel with PET-MAD, 10 runs (243 atoms): 685 to 2,517 s each on 16 vCPUs (AMD EPYC, Intel Xeon).", "r²SCAN relaxation of the stack in our DFT code, 10 runs (243 atoms): 217 to 329 s each on 16 vCPUs (AMD EPYC)."]}